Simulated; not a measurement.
{"formula": "C13H10N2O6S", "space_group": "P-1", "property": "band gap", "method": {"name": "HSE06, without phonons or spin–orbit coupling, but for the values that name the coupling", "program": "dft", "known_error": ""}, "notes": ["Coordinates of k are in the reciprocal axes of the conventional cell."], "structure": {"cell": {"a": 6.848, "b": 9.681, "c": 9.886, "alpha": 102.15, "beta": 100.42, "gamma": 98.68}, "sites": [["C", "2i", 0.0138, 0.0587, 0.3199], ["C", "2i", 0.0545, 0.2816, 0.4974], ["C", "2i", 0.0605, 0.8565, 0.5759], ["C", "2i", 0.1975, 0.1058, 0.2894], ["C", "2i", 0.1983, 0.3044, 0.9172], ["C", "2i", 0.2367, 0.3306, 0.4624], ["C", "2i", 0.2527, 0.9155, 0.5442], ["C", "2i", 0.2781, 0.388, 0.834], ["C", "2i", 0.308, 0.2429, 0.3602], ["C", "2i", 0.3195, 0.228, 0.9876], ["C", "2i", 0.4005, 0.6797, 0.1099], ["C", "2i", 0.4781, 0.3974, 0.8202], ["C", "2i", 0.4819, 0.7629, 0.0278], ["H", "2i", 0.0763, 0.0461, 0.7362], ["H", "2i", 0.0446, 0.3004, 0.9305], ["H", "2i", 0.1532, 0.6846, 0.3828], ["H", "2i", 0.2541, 0.0367, 0.2106], ["H", "2i", 0.2602, 0.1623, 0.0524], ["H", "2i", 0.2438, 0.6716, 0.1165], ["H", "2i", 0.3203, 0.4384, 0.5149], ["H", "2i", 0.4508, 0.2819, 0.3352], ["H", "2i", 0.4647, 0.0817, 0.5876], ["H", "2i", 0.4595, 0.5333, 0.2407], ["O", "2i", 0.0249, 0.4769, 0.1718], ["O", "2i", 0.1902, 0.8543, 0.9856], ["O", "2i", 0.2477, 0.5925, 0.7047], ["O", "2i", 0.3298, 0.8483, 0.4523], ["O", "2i", 0.3382, 0.0463, 0.6186], ["O", "2i", 0.4157, 0.8979, 0.8645], ["N", "2i", 0.0192, 0.6334, 0.3978], ["N", "2i", 0.353, 0.8438, 0.9535], ["S", "2i", 0.1188, 0.4842, 0.7448]], "relaxed_in": "r²SCAN+rVV10", "starting_structure": "a measured one from the Crystallography Open Database"}, "values": {"band_gap_eV": 2.83, "gap_type": "direct", "valence_top_at": "Γ", "conduction_bottom_at": "Γ", "least_direct_gap_eV": 2.83, "band_gap_with_spin_orbit_eV": 2.83}, "ground_state": {"method": "r²SCAN+rVV10", "program": "dft", "energy_above_hull_meV_per_atom": 337, "band_gap_eV": 2.03, "magnetic_order": "none"}, "notes_on_the_results": {"notes": ["The valence bands are as high at the zone-boundary point k = (0.5, 0, 0), to within 0.01 eV.", "The conduction bands are as low at the zone-boundary point k = (0, 0, 0.5), to within 0.01 eV.", "Spin–orbit coupling doesn't change the gap in r²SCAN on this structure, and so is taken not to change HSE06's.", "The remaining notes are on the crystal's structure and ground state.", "Its volume ends 7% smaller than in the measured structure from which it began. The calculation leaves out thermal and zero-point expansion."]}, "run_times": {"this_property": ["HSE06 single point with band energies (64 atoms, 16 k-points, bands at 4 k-points): 50 s on 32 vCPUs (Intel Xeon).", "r²SCAN single point, 2 runs (64 atoms): 15 s (72 k-points) and 16 s (24 k-points) on 16 vCPUs.", "r²SCAN single point with band energies, 2 runs (64 atoms, 24 k-points): 19 s (bands at 77 k-points) and 22 s (bands at 36 k-points) on 16 vCPUs (AMD EPYC).", "r²SCAN+SOC single point with band energies (64 atoms, 24 k-points, with a search for the band edges over many further k-points): 31 s on 16 vCPUs (AMD EPYC).", "Together these used 54 vCPU-minutes.", "Of these, the runs added for a study of the band edges with spin–orbit coupling (methods run: r²SCAN, r²SCAN+SOC) used 27 vCPU-minutes.", "A calculation may also rest on runs that weren't added for it."]}}